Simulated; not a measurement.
{"material": "amorphous Al₃₄Ba₃₀La₂₈Si₈ oxide", "nominal_atomic_percent": {"Al": 14.23, "Ba": 12.55, "La": 11.72, "O": 58.16, "Si": 3.35}, "how_its_cells_were_made": "The learned potential PET-MAD-S 1.6 cooled 6 melts of about 100 atoms (starting temperature 3900 to 4300 K) at 85 to 95 K/ps, with its pressure corrected to DFT's, to 45% of their starting temperature, and then to 300 K in a few ps. VASP, in r²SCAN+rVV10 without spin, then relaxed each glass's atoms and volume at 0 K. Springs kept the hot anions from pairing. So fast a quench leaves more disorder than a real glass has, and the composition may really crystallise or unmix.", "cell": "Number 6 of 6. One cell's values scatter about the glass's.", "atoms_in_the_cell": {"Al": 14, "Ba": 13, "La": 12, "O": 58, "Si": 3}, "structure": {"method": "A learned potential's quench, last relaxed in r²SCAN+rVV10 by our DFT code.", "cubic_cell_side_angstrom": 11.716, "positions_angstrom": {"Al": [[9.5, 7.8, 0.09], [7.45, 8.31, 9.74], [4.95, 7.77, 11.41], [9.96, 10.54, 1.42], [1.25, 1.25, 5.75], [7.62, 3.4, 4.71], [7.26, 5.94, 11.31], [6.98, 10.59, 8.08], [3.03, 2.07, 11.63], [0.48, 6.68, 0.39], [11.41, 10.22, 7.12], [0.24, 3.9, 4.72], [3.81, 8.04, 2.84], [6.28, 0.99, 5.75]], "Ba": [[2.29, 10.31, 0.69], [9.55, 5.84, 2.82], [6.53, 7.39, 5.63], [9.43, 1.63, 7.34], [0.06, 8.65, 3.36], [8.81, 10.27, 5.06], [10.58, 3.83, 10.54], [1.22, 4.01, 7.9], [3.58, 10.5, 5.23], [6.85, 4.62, 7.9], [10.22, 7.45, 8.26], [2.02, 7.08, 5.81], [5.74, 4.61, 2.2]], "La": [[9.9, 11.18, 10.15], [6.33, 11.65, 11.26], [3.6, 5.01, 10.4], [1.41, 0.42, 8.92], [2.13, 4.65, 2.2], [6.84, 9.03, 2.09], [4.02, 3.37, 5.49], [7.98, 1.33, 2.25], [0.21, 1.21, 2.61], [1.77, 8.19, 9.45], [4.53, 1.85, 8.62], [4.3, 1.15, 2.51]], "O": [[3.48, 6.34, 3.05], [7.69, 4.27, 11.52], [7.61, 1.58, 4.76], [4.12, 0.66, 11.63], [8.07, 8.13, 3.82], [1.78, 0.65, 4.18], [6.72, 11.14, 6.43], [4.8, 1.03, 4.84], [3.68, 3.62, 0.49], [4.17, 4.18, 8.2], [3.65, 8.96, 7.57], [7.53, 6.55, 9.69], [11.12, 1.42, 9.35], [2.49, 2.39, 9.98], [2.46, 9.13, 3.19], [5.55, 6.1, 11.68], [7.82, 11.57, 9.27], [8.08, 6.96, 0.77], [3.77, 3.26, 3.29], [8.44, 1.76, 11.55], [11.62, 8.84, 6.05], [6.29, 8.84, 10.99], [5.43, 10.69, 8.99], [10.03, 11.3, 3.02], [9.74, 10.7, 7.32], [10.81, 5.19, 5.18], [8.44, 10.88, 0.63], [1.06, 8.26, 11.66], [11.32, 11.29, 0.59], [1.94, 1.55, 1.2], [1.22, 6.51, 8.04], [6.21, 11.23, 2.21], [3.48, 11.58, 7.67], [0.65, 11.62, 6.69], [6.08, 2.18, 1.7], [7.35, 8.87, 8.09], [0.11, 3.52, 3.0], [2.93, 10.28, 9.81], [10.58, 6.48, 11.35], [10.42, 4.71, 7.82], [6.07, 2.21, 6.99], [5.14, 8.57, 3.89], [0.14, 9.99, 8.84], [4.45, 8.47, 1.22], [9.1, 8.73, 10.35], [8.76, 6.31, 6.5], [3.76, 7.35, 10.24], [1.46, 5.35, 11.44], [2.42, 2.04, 6.81], [8.74, 3.75, 6.02], [6.21, 4.44, 5.03], [11.63, 2.4, 5.58], [6.12, 2.36, 10.31], [1.81, 4.56, 5.19], [8.43, 3.16, 9.29], [8.22, 3.68, 3.1], [10.03, 8.78, 1.45], [0.35, 6.42, 2.13]], "Si": [[9.72, 5.0, 6.39], [3.93, 10.25, 8.51], [7.63, 2.85, 10.67]]}}, "density": {"method": "The volume that VASP's r²SCAN+rVV10 gave after the learned potential's quench.", "known_error": "It was 4% from the measured density (root mean square) in 45 oxide glasses and dense films.", "g_per_cm3": 5.0}, "thermal_conductivity": {"method": "Calculated by the harmonic theory of Allen and Feldman, in r²SCAN+rVV10 without spin, by our plane-wave PAW DFT code. That relaxed the cell's atoms again at its volume, to 0.003 eV/Å, and found its force constants by perturbation theory, at 500 eV and Γ. They were interpolated to 4×4×4 wavevectors, with the long-ranged forces of the Born charges. A mode's diffusivity sums its couplings to the others by the heat flux, and we gave that sum's delta function a Gaussian's standard deviation of 0.94 meV, which is four spacings of the lower half of the modes. The modes have Bose–Einstein statistics, and the structure is frozen at every temperature. Anharmonicity, the long free paths of sound waves, any electrons' heat and a film's interfaces are left out.", "known_error": "It usually reads low, and it failed its check on films. For about 55 bulk oxide glasses at room temperature, it gave a median 0.8 of the measured value, and 0.65 to 1.1 for eight in ten. About a quarter of those were measured as diffusivities, which we multiplied by our own heat capacities. For 19 oxide and nitride films the median was 0.8 too, but that range was 0.5 to 1.6, and it predicted the changes between one laboratory's films no better than assuming none. In–Zn and In–Ga–Zn oxides read 0.45 to 0.75, and no oxide of Hf or Zr could be checked. Other temperatures are nearly unchecked, and the cold values can be much lower still, as Si₃N₄'s was at 100 K.", "cautions": ["Some of these results are doubtful; see the notes after them."], "at_300_k_w_per_m_k": 0.619, "along_x_y_and_z_at_300_k_w_per_m_k": [0.632, 0.661, 0.564], "by_temperature_w_per_m_k": {"100 K": 0.363, "150 K": 0.47, "200 K": 0.54, "250 K": 0.587, "300 K": 0.619, "400 K": 0.658, "500 K": 0.68, "600 K": 0.693}, "notes_on_the_results": {"cautions": ["In this cell, some interpolated modes away from Γ are imaginary, and are left out."]}}, "dielectric_response": {"method": "Perturbation theory in r²SCAN+rVV10 by our DFT code, on a shifted 2×2×2 mesh, with the ions' part from the harmonic modes at Γ. One soft mode can dominate that part in a cell.", "known_error": "These weren't themselves checked against measurements. In 356 oxide cells both constants were a median 2% above those of a method in VASP, whose static constant erred by about 25% against measured oxides. That one was 1.6 to 1.8 times too high for five of nine films with much La or Zr, and only 0.4 to 0.6 of the four highest measured constants, those of Nb₂O₅, SrTa₂O₆, LaLuO₃ and a bismuth borate.", "electronic_dielectric_constant": 3.44, "static_dielectric_constant": 18.0, "mean_born_charges_e": {"Al": 2.53, "Ba": 2.68, "La": 3.89, "O": -2.17, "Si": 3.03}}, "run_times": ["r²SCAN+rVV10 relaxation, perturbation theory with a field and Allen–Feldman sums in our DFT code (100 atoms): 569 s on 16 vCPUs (AMD EPYC)."]}